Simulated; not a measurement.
{"what": "Modifying a surface, as before an etch: added F, on bare Mo(211)", "coverage": "12 F atoms in the cell, which is 12.4 per nm², or 3/2 for each (1×1) cell of the unreconstructed face", "series": "The coverage changes, through 1, 2, 4, 6, 8, 12, 16 and 24 in the cell.", "method": "Plane-wave PAW DFT in our DFT code, with a smooth cutoff centred on 570 eV, a shifted 3×4 mesh, a dipole correction, and Gaussian smearing of 0.2 eV, extrapolated to zero. Slabs and gases were relaxed in r²SCAN+rVV10. RPBE and rev-vdW-DF2 are single points on the r²SCAN+rVV10 structures and lattice, and of those only rev-vdW-DF2 has dispersion. The cell keeps the untreated lattice, so a modified layer can be strained. Energies have no zero-point, thermal or spin–orbit terms, and none is a barrier. Each slab's energy had a search for lower electronic states, spin-polarised ones included. Each gas is the lowest of a few shapes, in each functional's own lowest spin, which needn't be the measured ground state.", "starting_surface": "Mo₆₄, over 96.8 Å². The slab was cut from the bulk crystal, with 8 atomic layers. The lowest 3 are held at the bulk's places.", "search": "Basin hopping with short anneals, on the learned potentials PET-MAD-XS and PET-MAD-S (1.6), which have no spin, tried 15,089 structures, with the added atoms on the surface, in its bonds and beneath it. The lowest structures with other added elements were also tried here, first on a learned potential. The surface's own atoms could move, but none was added or lost. A structure didn't count if a molecule had come off, if two like added atoms had bonded, if one lay among the held atoms, or if it stood over 6 Å above the starting top. DFT calculated 8 of them and relaxed 8, with PET-MAD-S choosing the optimiser's steps. 7 others went uncalculated, for want of time. The lowest in this cell needn't be the real surface's form, nor one that it can reach.", "known_errors": "This kind's check against measurements passed for structures, and missed for energies and levels. In r²SCAN+rVV10, 25 bond lengths of adatoms on metals, Si and Ge were off by a mean 1.3% (0.03 Å), and the commonest site was right in all 30 layers, though for I on Ni(100) the lowest structure was a rebuilt one, and not the measured overlayer. It overbound H, O, Cl and I on metals by a mean 12% of the bond to the free atom (0.41 eV in 14 cases, against a mark of 8%), and by 28% in the four with a halogen. On those 14, rev-vdW-DF2 erred by 12% and RPBE by 5%. They take the lowest calculated coverage, which can be below the measured one. In r²SCAN+rVV10, eight changes of a work function, ionisation energy or electron affinity were off by a mean 38% (0.51 eV, against a mark of 25%), and 11 of 12 measured signs were right. The largest error was 87% (2.6 eV), for O on diamond, where the search found a rebuilt layer that the real surface needn't have. Against nine measured enthalpies of reactions among main-group gases, the bare electronic energies were off by a mean 2% (0.16 eV) in r²SCAN+rVV10, 8% in RPBE, 5% in rev-vdW-DF2 and 2% in HSE06. Against four of tungsten's fluorides, which also lack spin–orbit coupling, r²SCAN+rVV10 overbound by a mean 7% (0.9 eV). Removal energies haven't been checked against measurements, and aren't etch rates. They can jump by several eV between coverages, with how well the hole heals. Of about 1,600 whose remaining atoms another calculation also reached, a fifth were over 10% lower with the rest in its lowest known form. RPBE's removal energies can be far below the others'. In one test each on Si, TiN and HfO₂, relaxing the slabs in RPBE at its own volume raised them by 1, 5 and 19% (up to 0.65 eV), which closed under a fifth of that difference. A second search, twice as hard and from another seed, ended over 0.05 eV a cell above or below the first in 3 of 78 plain overlayers, and in 33 of 76 rebuilt layers. Those 33 differed by a median 3% of the mean reaction energy (0.04 eV), and four by over 10%. On the same structures and one k-point, VASP differed from our DFT code by a mean 0.7% in both 173 reaction energies (0.01 eV) and 100 removal energies (0.03 eV).", "doubts": ["Some of these results are doubtful; see the notes after them."], "lowest_structure_in_r²SCAN+rVV10": "The added atoms lie on the surface, and break none of its back bonds.", "reaction_energies_eV (negative is downhill)": [{"reaction": "1/2 F₂(g) → F(surface)", "mean_from_the_starting_surface": {"r²SCAN+rVV10": -4.45, "RPBE": -3.77, "rev-vdW-DF2": -4.14}, "methods_on_its_sign": "they agree", "mean_from_8_to_12_in_the_cell": {"r²SCAN+rVV10": -3.65, "RPBE": -2.79, "rev-vdW-DF2": -3.33}}, {"reaction": "F(g) → F(surface)", "mean_from_the_starting_surface": {"r²SCAN+rVV10": -5.32, "RPBE": -4.74, "rev-vdW-DF2": -5.32}, "methods_on_its_sign": "they agree"}, {"reaction": "HF(g) → F(surface) + 1/2 H₂(g)", "mean_from_the_starting_surface": {"r²SCAN+rVV10": -1.64, "RPBE": -1.07, "rev-vdW-DF2": -1.43}, "methods_on_its_sign": "they agree"}], "taking_off_an_atom": {"about": "The energy to take one atom of the surface into the gas, alone or with ligands from within 5 Å. PET-MAD-S ranked up to 12 unlike atoms that have enough within that reach, mostly with only their own and the nearest others, and DFT relaxed what the easiest of those left behind. That had no further search, so each value is an upper bound on its reaction's energy in this cell. A lone atom was taken from a modified site. Bonds and moves are net changes, since a like atom can drop into the hole. Only these products were tried.", "from_this_surface": [{"leaves_as": "Mo(g)", "its_unpaired_electrons_in_r²SCAN+rVV10": 6, "energy_eV": {"r²SCAN+rVV10": 7.73, "RPBE": 6.86, "rev-vdW-DF2": 8.21}, "methods_on_the_sign": "they agree", "bonds_cut": {"Mo–Mo": 5, "Mo–F": 3}, "atoms_tried": 3, "largest_move_of_the_rest_Å": 0.47, "doubts": ["Some of these results are doubtful; see the notes after them."], "notes_on_the_results": {"doubts": ["It's magnetic in r²SCAN+rVV10 (1.5 μB over all atoms) but hardly or not at all in RPBE, so that may be r²SCAN's known excess of magnetism."]}}, {"leaves_as": "MoF₄(g)", "its_unpaired_electrons_in_r²SCAN+rVV10": 2, "energy_eV": {"r²SCAN+rVV10": 6.0, "RPBE": 2.9, "rev-vdW-DF2": 5.3}, "methods_on_the_sign": "they agree", "bonds_cut": {"Mo–Mo": 5, "Mo–F": 10}, "net_bonds_gained_by_the_rest": {"Mo–F": -4}, "its_ligands": "It had 3 of its 4 ligands, but by the net change it left 1 of those behind, and took 2 from other atoms.", "atoms_tried": 4, "largest_move_of_the_rest_Å": 1.45, "doubts": ["Some of these results are doubtful; see the notes after them."], "with_the_rest_in_its_lowest_known_form": {"about": "Another calculation reached a lower structure of the remaining atoms, by taking Mo off the surface with added F (8 in the cell). Getting there from this one may take several hops, which weren't calculated.", "energy_eV": {"r²SCAN+rVV10": 5.87, "RPBE": 2.46, "rev-vdW-DF2": 5.07}}, "notes_on_the_results": {"doubts": ["It's magnetic in r²SCAN+rVV10 (1.3 μB over all atoms) but hardly or not at all in RPBE, so that may be r²SCAN's known excess of magnetism."]}}, {"leaves_as": "MoF₆(g)", "its_unpaired_electrons_in_r²SCAN+rVV10": 0, "energy_eV": {"r²SCAN+rVV10": 7.28, "RPBE": 3.46, "rev-vdW-DF2": 5.93}, "methods_on_the_sign": "they agree", "bonds_cut": {"Mo–Mo": 5, "Mo–F": 16}, "net_bonds_gained_by_the_rest": {"Mo–F": -2}, "its_ligands": "It had 3 of its 6 ligands, but by the net change it left 1 of those behind, and took 4 from other atoms.", "atoms_tried": 4, "largest_move_of_the_rest_Å": 1.49, "with_the_rest_in_its_lowest_known_form": {"about": "Another calculation reached a lower structure of the remaining atoms, by taking Mo off the surface with added F (6 in the cell). Getting there from this one may take several hops, which weren't calculated.", "energy_eV": {"r²SCAN+rVV10": 6.93, "RPBE": 3.02, "rev-vdW-DF2": 5.59}, "doubts": ["Some of these results are doubtful; see the notes after them."], "notes_on_the_results": {"doubts": ["It's magnetic in r²SCAN+rVV10 (1.0 μB over all atoms) but hardly or not at all in RPBE, so that may be r²SCAN's known excess of magnetism."]}}}], "from_the_starting_surface": [{"leaves_as": "Mo(g)", "its_unpaired_electrons_in_r²SCAN+rVV10": 6, "energy_eV": {"r²SCAN+rVV10": 7.0, "RPBE": 6.47, "rev-vdW-DF2": 7.65}, "methods_on_the_sign": "they agree", "bonds_cut": {"Mo–Mo": 5}, "atoms_tried": 3, "largest_move_of_the_rest_Å": 0.06, "doubts": ["Some of these results are doubtful; see the notes after them."], "notes_on_the_results": {"doubts": ["It's magnetic in r²SCAN+rVV10 (1.6 μB over all atoms) but hardly or not at all in RPBE, so that may be r²SCAN's known excess of magnetism.", "In r²SCAN+rVV10 the program warned of: unconfirmed state.", "In RPBE the program warned of: unconfirmed state.", "In rev-vdW-DF2 the program warned of: unconfirmed state."]}}]}, "the_modified_layer": {"about": "All in r²SCAN+rVV10, as means over each group. For the surface's own atoms, two numbers are the values before and after the modification. Bonds are judged by distance. A back bond joins two of the starting surface's atoms, other than H and terminal groups, and counts as broken once it's 25% longer or another atom has gone into it. ICOHP (more negative for a stronger covalent bond, and not a bond energy) and the bond order ICOBI come from our DFT code's own, still provisional projection, and compare only between bonds of the same elements. Bader's charges are left out where their basins are in doubt. Löwdin's depend on the projection, and show only trends.", "added_atoms": [{"atoms": "8 F, bonded to 3 Mo", "height_over_those_Å": 1.36, "Bader_charge_e": -0.72, "Löwdin_charge_e": -0.5, "F–Mo": {"length_Å": 2.24, "range_Å": [2.15, 2.3], "ICOHP_eV": -1.77, "ICOBI": 0.19}}, {"atoms": "4 F, bonded to 2 Mo", "height_over_those_Å": 1.66, "Bader_charge_e": -0.67, "Löwdin_charge_e": -0.47, "F–Mo": {"length_Å": 2.073, "ICOHP_eV": -2.86, "ICOBI": 0.31}}], "lowest_and_highest_added_atom_over_the_starting_top_Å": [1.04, 1.72], "mean_distance_to_the_nearest_like_added_atom_Å": {"F": 2.76}, "the_surface's_atoms": [{"atoms": "8 Mo, bonded to 1 F of the added atoms", "rise_Å": 0.01, "Bader_charge_e": [0.05, 0.29], "change_of_Löwdin_charge_e": 0.2, "back_bonds_an_atom": {"before": 7.0, "kept": 7.0}, "kept_back_bonds": {"to": "Mo", "length_Å": [2.704, 2.717], "ICOHP_eV": [-2.13, -2.06], "ICOBI": [0.56, 0.539]}}, {"atoms": "8 Mo, bonded to 3 F of the added atoms", "rise_Å": 0.06, "Bader_charge_e": [-0.16, 0.7], "change_of_Löwdin_charge_e": 0.62, "back_bonds_an_atom": {"before": 5.0, "kept": 5.0}, "kept_back_bonds": {"to": "Mo", "length_Å": [2.644, 2.68], "ICOHP_eV": [-2.58, -2.23], "ICOBI": [0.743, 0.644]}}], "broken_back_bonds_in_the_cell": 0, "the_cell's_net_and_summed_absolute_moments_μB": {"before": [0.0, 1.5]}}, "levels_eV": {"work_function_before_and_after": {"r²SCAN+rVV10": [4.2, 5.97], "RPBE": [3.93, 5.64], "rev-vdW-DF2": [4.35, 6.02]}, "its_change": {"r²SCAN+rVV10": 1.77, "RPBE": 1.71, "rev-vdW-DF2": 1.67}}, "other_structures": {"others_that_r²SCAN+rVV10_relaxed_to_within_0.01_to_0.2_eV_a_cell": 1, "some_with_other_sites_or_bonds (which needn't be the next lowest)": [{"r²SCAN+rVV10_energy_above_this_one_eV_a_cell": 0.09, "added_atoms": "12 F bonded to 2 Mo. Broken bonds of the surface's own: 0."}]}, "structure": {"about": "Relaxed in r²SCAN+rVV10, in Cartesian Å, and without its 32 deepest atoms.", "cell": [[10.891, 0.0, 0.0], [0.0, 8.893, 0.0], [0.0, 0.0, 28.0]], "added": ["F 7.71 4.45 12.50", "F 2.27 4.45 12.50", "F 10.43 0.00 12.50", "F 4.99 0.00 12.50", "F 7.62 7.57 11.82", "F 2.17 7.58 11.82", "F 10.34 5.76 11.82", "F 4.89 3.13 11.82", "F 4.89 5.77 11.82", "F 2.17 1.32 11.82", "F 10.34 3.13 11.82", "F 7.61 1.32 11.82"], "others": ["Mo 6.47 4.45 10.85", "Mo 1.03 4.45 10.85", "Mo 9.20 8.89 10.85", "Mo 3.75 8.89 10.85", "Mo 0.80 0.00 10.83", "Mo 6.24 0.00 10.83", "Mo 8.97 4.45 10.83", "Mo 3.52 4.45 10.83", "Mo 10.05 6.63 9.72", "Mo 1.88 6.70 9.72", "Mo 4.60 2.26 9.72", "Mo 4.60 6.63 9.72", "Mo 7.33 6.70 9.72", "Mo 7.33 2.19 9.72", "Mo 10.05 2.26 9.72", "Mo 1.88 2.19 9.72", "Mo 5.50 0.00 8.39", "Mo 8.23 4.45 8.39", "Mo 0.06 0.00 8.39", "Mo 2.78 4.45 8.39", "Mo 0.05 4.45 8.38", "Mo 5.50 4.45 8.38", "Mo 8.22 0.00 8.38", "Mo 2.77 0.00 8.38", "Mo 0.93 6.66 7.15", "Mo 9.10 6.68 7.15", "Mo 3.65 2.21 7.15", "Mo 9.10 2.21 7.15", "Mo 6.38 6.66 7.15", "Mo 3.65 6.68 7.15", "Mo 6.38 2.23 7.15", "Mo 0.93 2.23 7.15"]}, "notes_on_the_results": {"doubts": ["Of the starting surface: It's magnetic in r²SCAN+rVV10 (1.5 μB over all atoms) but hardly or not at all in RPBE, so that may be r²SCAN's known excess of magnetism."]}, "run_times": ["r²SCAN+rVV10 relaxation of the starting surface in our DFT code, with other functionals' single points (64 atoms): 2,673 s on 32 vCPUs (AMD EPYC).", "r²SCAN+rVV10 relaxations of a gas in our DFT code, with other functionals' single points, 7 runs (1 to 7 atoms): 29 to 1,851 s each on 8 vCPUs (AMD EPYC).", "relaxations with the treatment undone, on the learned potential PET-MAD-S (1.6): 41 s on 32 vCPUs (AMD EPYC 9755).", "r²SCAN+rVV10 relaxations of the surfaces that products leave behind, in our DFT code, with other functionals' single points, 2 runs (63 to 69 atoms): 2,198 to 11,842 s each on 32 vCPUs (AMD EPYC, AMD EPYC 9755).", "basin hopping on the learned potentials PET-MAD-XS and PET-MAD-S (1.6), 2 runs (76 atoms): 970 to 1,195 s each on 16 vCPUs (AMD EPYC, Intel Xeon).", "r²SCAN+rVV10 relaxations of a coverage's candidates in our DFT code, with other functionals' single points, 2 runs (76 atoms): 10,901 to 18,133 s each on 32 vCPUs (AMD EPYC).", "relaxations with a learned potential, and not DFT (76 atoms): 1 s on one shared H100."]}